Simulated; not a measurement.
{"formula": "Ca3C3Se", "space_group": "P-6m2", "property": "piezoelectric response", "method": {"name": "r²SCAN, from the Berry phases and stresses of strained cells, the Born charges and the vibrations at Γ, at 0 K", "program": "dft", "known_error": "In our tests of r²SCAN on three crystals like wurtzite, d₃₃ was 2 to 20% from the measured one, and a soft crystal's coefficients, or those whose electrons' and atoms' parts largely cancel, can be much further off."}, "notes": ["The coefficients are the independent ones of one domain, in Voigt's notation, with x along a and y in the plane of a and b. e is for a held strain, and d for a free crystal. Both change sign in the inverted crystal.", "The remaining notes are on the crystal's structure and ground state.", "The gap in r²SCAN is typically 20 to 30% too narrow, by our tests."], "values": {"largest_longitudinal_e_C_per_m2": 0.68, "largest_longitudinal_d_pC_per_N": 13.4, "largest_shear_d_pC_per_N": 26.9, "size_of_hydrostatic_d_pC_per_N": 0.0, "largest_longitudinal_g_mV_m_per_N": 105, "largest_thickness_coupling_k2_percent": 3.6, "largest_shear_thickness_coupling_k2_percent": 14.3, "largest_clamped_film_e31f_C_per_m2": 1.06, "largest_harvesting_figure_GPa": 9.9, "e_C_per_m2": {"e22": -0.68}, "d_pC_per_N": {"d22": -13.4}, "elastic_constants_GPa": {"C11": 115, "C12": 64.2, "C13": 19.7, "C33": 136, "C44": 29.1}}, "structure": {"cell": {"a": 4.076, "c": 9.236}, "sites": [["Ca", "1a", 0, 0, 0], ["Ca", "2h", "1/3", "2/3", 0.3053], ["C", "1e", "2/3", "1/3", 0], ["C", "2i", "2/3", "1/3", 0.1439], ["Se", "1b", 0, 0, 0.5]], "relaxed_in": "r²SCAN", "starting_structure": "a calculated one from the Open Quantum Materials Database"}, "ground_state": {"method": "r²SCAN", "program": "dft", "energy_above_hull_meV_per_atom": 95, "magnetic_order": "none"}, "notes_on_the_results": {"notes": ["The longitudinal e is largest in size along the lattice's [1 −1 0], at −0.68 C/m². Of that, +0.24 comes from the electrons with the atoms held, and −0.92 from the atoms' shifts, to which the vibration at 161 cm⁻¹ (66% Ca and 32% Se, by kinetic energy) gives −0.52.", "A plate's most nearly longitudinal thickness vibration has a coupling k² of up to 3.6%, with the plate's normal along the lattice's [1 −1 0]. Along it, the static permittivity with the cell held is 12.4, and the stiffness against stretching is 115 GPa. A shear thickness vibration's k² is up to 14.3%, with the normal along a. Its motion is along (x, y, z) = (0.00, 1.00, 0.00), with an e of 0.68 C/m² in size and a stiffness at zero field of 25.4 GPa. The static permittivity along that normal is 12.4.", "In a film that its substrate holds in the plane, the transverse coefficient e₃₁,f, which is the charge on its faces for a stretch in the plane, is up to 1.06 C/m² in size, with the film's normal along the lattice's [1 −1 0]. With that normal, e₃₁,f is +1.06 C/m² for a stretch along (x, y, z) = (0.50, 0.87, 0.00), against +0.12 for one across that. Of the +1.06, −0.37 comes from the electrons with the atoms held, and +1.43 from the atoms' shifts, to which the vibration at 161 cm⁻¹ (66% Ca and 32% Se, by kinetic energy) gives +0.81. The harvesting figure e₃₁,f²/ε is up to 9.9 GPa, with the normal along the lattice's [1 −1 0], where the film's relative permittivity is 12.8.", "In size, the largest longitudinal d is 13.4 pC/N, along the lattice's [1 −1 0]. The largest voltage coefficient g of a plate with electrodes on its faces, which is d over the free crystal's permittivity, both along its normal, is 105 mV m/N, along the lattice's [1 −1 0]. The largest shear coefficient of any cut is 26.9 pC/N in size, with the field along a, and the shear in a plane that contains the field. The crystal isn't polar, so an equal pressure on all sides gives no polarisation."]}, "run_times": {"this_property": ["r²SCAN DFPT Γ-point phonons, permittivity and Born charges with their ground state (7 atoms, 147 k-points, further k-points of its own for the field's response): 16 s on 16 vCPUs (AMD EPYC).", "r²SCAN single point with Berry-phase polarisation, 5 runs (7 atoms, 108 k-points): 6 to 10 s each on 4 vCPUs (AMD EPYC), summing to 39 s.", "Together these used 6.9 vCPU-minutes."]}}